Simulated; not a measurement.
{"material": "amorphous Ge₁₃Se₆₅Te₂₂", "nominal_atomic_percent": {"Ge": 13.0, "Se": 65.0, "Te": 22.0}, "how_its_cells_were_made": "A learned potential (a NEP) cooled 6 melts of about 100 atoms (starting temperature 1200 K) at 0.7 K/ps, under 0.3 GPa, and another, PET-MAD, annealed them. VASP, in r²SCAN+rVV10 without spin, then relaxed each glass's atoms and volume at 0 K. The melts were cooled under a load, which was chosen to bring six trial glasses near their measured densities. So fast a quench leaves more disorder than a real glass has, and the composition may really crystallise or unmix.", "cell": "Number 4 of 6. One cell's values scatter about the glass's.", "atoms_in_the_cell": {"Ge": 13, "Se": 65, "Te": 22}, "structure": {"method": "A learned potential's quench, last relaxed in r²SCAN+rVV10 by our DFT code.", "cubic_cell_side_angstrom": 14.893, "positions_angstrom": {"Ge": [[8.82, 14.17, 2.68], [2.19, 6.2, 9.35], [2.54, 4.55, 1.44], [6.42, 11.98, 8.36], [3.28, 2.95, 8.46], [7.28, 8.54, 12.49], [4.45, 1.95, 11.09], [6.53, 12.5, 4.83], [9.28, 11.06, 8.83], [4.27, 8.03, 10.7], [4.61, 2.17, 14.79], [10.38, 2.02, 11.83], [9.76, 1.9, 8.36]], "Se": [[12.84, 12.48, 3.94], [8.55, 13.02, 0.62], [5.43, 13.73, 3.14], [2.43, 11.59, 6.36], [14.21, 14.26, 3.19], [0.23, 12.99, 11.96], [10.59, 0.1, 13.15], [10.38, 4.17, 7.91], [8.21, 4.98, 7.99], [2.31, 3.92, 3.73], [8.06, 12.79, 9.89], [2.6, 4.94, 7.41], [8.87, 12.5, 4.41], [2.84, 8.45, 8.86], [11.2, 11.86, 7.71], [8.66, 1.13, 6.38], [14.2, 14.52, 13.4], [8.92, 6.97, 13.07], [4.72, 5.4, 0.96], [0.88, 14.47, 4.95], [6.59, 8.38, 10.22], [8.48, 1.84, 10.34], [3.48, 10.93, 0.89], [5.68, 13.56, 6.76], [6.91, 0.65, 3.01], [11.55, 0.41, 8.45], [5.69, 3.36, 1.66], [3.87, 9.43, 12.62], [12.83, 6.64, 6.45], [1.3, 6.04, 13.53], [14.2, 2.49, 6.91], [12.18, 10.31, 13.43], [14.27, 10.62, 4.23], [14.06, 10.08, 10.07], [9.66, 3.82, 13.19], [2.19, 2.55, 10.56], [2.44, 8.85, 1.29], [10.91, 6.38, 3.75], [14.59, 7.39, 7.79], [4.49, 11.29, 9.61], [4.67, 14.48, 11.13], [13.88, 2.86, 14.47], [3.29, 7.88, 3.32], [8.23, 10.65, 13.16], [14.73, 6.0, 9.76], [4.97, 14.72, 0.1], [13.5, 3.82, 12.38], [3.69, 5.76, 11.13], [5.36, 8.12, 13.85], [12.55, 2.26, 10.85], [2.97, 1.56, 6.56], [7.8, 4.72, 5.61], [5.54, 2.74, 9.14], [14.54, 0.14, 6.84], [8.84, 6.3, 2.6], [5.54, 4.48, 5.16], [13.06, 13.21, 0.2], [0.69, 5.99, 1.05], [1.56, 7.68, 4.85], [5.59, 3.05, 12.83], [9.97, 9.41, 10.36], [10.68, 0.67, 2.93], [5.29, 10.49, 4.49], [2.28, 2.62, 0.02], [7.67, 10.27, 7.26]], "Te": [[11.85, 6.28, 0.07], [8.26, 5.08, 11.41], [11.94, 3.72, 1.02], [3.25, 14.14, 13.19], [0.85, 8.38, 12.85], [14.66, 11.31, 0.6], [2.7, 12.75, 8.57], [13.0, 8.36, 11.88], [1.83, 12.64, 1.9], [14.85, 10.61, 6.73], [5.24, 1.91, 5.54], [10.94, 7.75, 8.57], [11.85, 9.53, 6.65], [0.36, 5.48, 4.11], [12.54, 2.68, 5.02], [13.19, 12.38, 10.3], [11.03, 0.36, 5.68], [6.51, 9.65, 2.44], [12.47, 7.81, 2.31], [8.08, 14.89, 13.9], [10.05, 9.7, 14.66], [7.27, 7.53, 4.13]]}}, "density": {"method": "The volume that VASP's r²SCAN+rVV10 gave after the learned potential's quench.", "known_error": "It was about 4% under the measured density in 32 chalcogenide glasses and films.", "g_per_cm3": 4.47}, "thermal_conductivity": {"method": "Calculated by the harmonic theory of Allen and Feldman, in r²SCAN+rVV10 without spin, by our plane-wave PAW DFT code. That relaxed the cell's atoms again at its volume, to 0.003 eV/Å, and found its force constants by perturbation theory, at 300 eV and Γ. They were interpolated to 4×4×4 wavevectors, with the long-ranged forces of the Born charges. A mode's diffusivity sums its couplings to the others by the heat flux, and we gave that sum's delta function a Gaussian's standard deviation of 0.33 meV, which is four spacings of the lower half of the modes. The modes have Bose–Einstein statistics, and the structure is frozen at every temperature. Anharmonicity, the long free paths of sound waves, any electrons' heat and a film's interfaces are left out.", "known_error": "It usually reads low, and it failed its check on changes. For about 35 chalcogenide glasses and films at room temperature, it gave a median of about 0.75 of the measured value, and 0.6 to 1.15 for eight in ten. Most bulk selenides read about 0.7, as did Ge₂Sb₂Te₅, the best-measured film, while one laboratory's films and two Te-rich glasses mostly read high. It followed the changes among bulk Ge–Ga–Se glasses, but among like tellurides it did worse than assuming none. Other temperatures are unchecked, and many such glasses soften or crystallise below 600 K.", "at_300_k_w_per_m_k": 0.116, "along_x_y_and_z_at_300_k_w_per_m_k": [0.115, 0.107, 0.126], "by_temperature_w_per_m_k": {"100 K": 0.109, "150 K": 0.113, "200 K": 0.114, "250 K": 0.115, "300 K": 0.116, "400 K": 0.116, "500 K": 0.116, "600 K": 0.117}}, "dielectric_response": {"method": "Perturbation theory in r²SCAN+rVV10 by our DFT code, on one shifted k-point, with the ions' part from the harmonic modes at Γ. One soft mode can dominate that part in a cell.", "known_error": "These weren't checked against measurements, and defect levels in a quenched cell's gap can inflate them. In 99 chalcogenide cells the electronic constant was a median 6% above that of a method in VASP, and the static one 9%.", "electronic_dielectric_constant": 7.9, "static_dielectric_constant": 11.2, "mean_born_charges_e": {"Ge": 2.45, "Se": -0.73, "Te": 0.71}}, "run_times": ["r²SCAN+rVV10 relaxation, perturbation theory with a field and Allen–Feldman sums in our DFT code (100 atoms): 3,242 s on 16 vCPUs (AMD EPYC)."]}